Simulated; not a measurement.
{"series": "Ti(N(CH3)2)2Cl2* + Al(CH3)3* → Ti(N(CH3)2)2Cl* + Al(CH3)3Cl*, on the clean faces of conductors", "what_changes": "the face", "about": "These values are gathered from the members' own records, and the series may have further members that aren't given here. A pair of members is compared in the methods that have both. The methods disagree on it if two put it in opposite orders, each by more than any stated margin, and it's otherwise too close to tell if one is within that margin. Signs are counted likewise. A percentage is null where the mean size is within the margin. Agreement between methods doesn't show that they're right.", "quantities": [{"quantity": "the reaction's energy, in eV", "methods_and_checks": ["Plane-wave PAW DFT. rev-vdW-DF2 made the structures and vibrations, from starts that learned potentials proposed, and r²SCAN+rVV10, optB88-vdW and RPBE are single points on those structures. optB88-vdW is close kin to rev-vdW-DF2, so their agreement shows little, and RPBE has no dispersion, so it binds large fragments too weakly. A star marks what is adsorbed. Each fragment is alone in its cell on a clean face, where a film that grows is crowded and rough. Energies are electronic, with no zero-point energy unless they say so. Against 9 binding energies of H, O and small molecules on Ru, Rh and Ir, derived from measurements, the mean absolute error was 0.33 eV (29% of the mean size) in rev-vdW-DF2, 0.49 (43%) in r²SCAN+rVV10, 0.33 (29%) in optB88-vdW and 0.29 (25%) in RPBE. In rev-vdW-DF2, all of them were too strong. RPBE's error is mostly that of NH₃ and two alkanes, which it binds too weakly or not at all. In rev-vdW-DF2, 7 differences between them of over 0.2 eV (0.61 on average) were 25% off, and 100% had the right sign. So rev-vdW-DF2 missed our pass mark (0.2 eV and 25%, with differences under 50% off and 85% right in sign). Trends between faces are barely tested. No measured case had a halogen, a precursor or a large ligand, or was on Mo or a compound. In all 26 whole reactions that were checked against tabulated enthalpies (of metal halides, carbonyls and RuO₄), all four methods put the way from the gaseous precursor to the film too far uphill, by a mean 1.6 to 1.9 eV a molecule (47% to 57% of the mean size). Their spread doesn't show this error, and how it's shared among the steps is unknown."], "members": [{"member": "Al₃Ti(110)", "rev-vdW-DF2": 0.42, "r²SCAN+rVV10": 0.53, "optB88-vdW": 0.29, "RPBE": -0.11}, {"member": "γ-TiAl(110)", "rev-vdW-DF2": 0.48, "r²SCAN+rVV10": 0.6, "optB88-vdW": 0.36, "RPBE": -0.06}], "agreement": {"margin": 0.05, "all methods but RPBE": {"on_each_member's_sign": {"agree": 2, "disagree": 0}, "on_each_pair's_order": {"agree": 1, "disagree": 0}}, "all methods": {"on_each_member's_sign": {"agree": 0, "disagree": 2}, "on_each_pair's_order": {"agree": 0, "disagree": 0, "too_close_to_tell": 1}}, "r²SCAN+rVV10 against rev-vdW-DF2": {"on_each_member's_sign": {"agree": 2, "disagree": 0}, "on_each_pair's_order": {"agree": 1, "disagree": 0}, "mean_difference": 0.115, "mean_absolute_difference_as_percent_of_the_mean_size": 25.6, "mean_absolute_difference_in_changes_between_members_as_percent_of_their_mean_size": 16.7}, "optB88-vdW against rev-vdW-DF2": {"on_each_member's_sign": {"agree": 2, "disagree": 0}, "on_each_pair's_order": {"agree": 1, "disagree": 0}, "mean_difference": -0.125, "mean_absolute_difference_as_percent_of_the_mean_size": 27.8, "mean_absolute_difference_in_changes_between_members_as_percent_of_their_mean_size": 16.7}, "RPBE against rev-vdW-DF2": {"on_each_member's_sign": {"agree": 0, "disagree": 2}, "on_each_pair's_order": {"agree": 0, "disagree": 0, "too_close_to_tell": 1}, "mean_difference": -0.535, "mean_absolute_difference_as_percent_of_the_mean_size": 118.9, "mean_absolute_difference_in_changes_between_members_as_percent_of_their_mean_size": 16.7}}}, {"quantity": "the barrier, as the rise from the reactants to the highest of them, the top and the products, in eV", "methods_and_checks": ["Plane-wave PAW DFT. rev-vdW-DF2 made the structures and vibrations, from starts that learned potentials proposed, and r²SCAN+rVV10, optB88-vdW and RPBE are single points on those structures. optB88-vdW is close kin to rev-vdW-DF2, so their agreement shows little, and RPBE has no dispersion, so it binds large fragments too weakly. A star marks what is adsorbed. Each fragment is alone in its cell on a clean face, where a film that grows is crowded and rough. Energies are electronic, with no zero-point energy unless they say so. Against 15 barriers of small molecules on Ru, Rh, Ir and NiAl, derived from measurements (three are those of functionals that match molecular beams, one of them RPBE), the mean absolute error was 0.41 eV (46% of the mean size) in rev-vdW-DF2, 0.50 (55%) in r²SCAN+rVV10, 0.35 (39%) in optB88-vdW and 0.16 (18%) in RPBE. On average rev-vdW-DF2 put the 7 from the gas 0.56 eV (77%) too low, the 5 splittings on the surface 0.29 eV (31%) too low and the 3 recombinations 0.28 eV (22%) too high. In rev-vdW-DF2, 29 differences between them of over 0.2 eV (0.87 on average) were 58% off, and 86% had the right sign. So rev-vdW-DF2 missed our pass mark (0.2 eV and 25%, with differences under 50% off and 85% right in sign). RPBE met it. Trends between faces are barely tested. No measured case had a halogen, a precursor or a large ligand, or was on Mo or a silicide. In all 26 whole reactions that were checked against tabulated enthalpies (of metal halides, carbonyls and RuO₄), all four methods put the way from the gaseous precursor to the film too far uphill, by a mean 1.6 to 1.9 eV a molecule (47% to 57% of the mean size). Their spread doesn't show this error, and how it's shared among the steps is unknown."], "members": [{"member": "Al₃Ti(110)", "note": "On the lowest proposed path DFT couldn't converge this step's saddle, so the barrier is only an estimate, which may be too high or too low. The top has a moment in r²SCAN+rVV10 that differs from rev-vdW-DF2's by over 2 μB, so that energy may include the slab's own magnetism.", "rev-vdW-DF2": 0.85, "r²SCAN+rVV10": 0.97, "optB88-vdW": 0.69, "RPBE": 0.36}, {"member": "γ-TiAl(110)", "r²SCAN+rVV10": 1.07, "optB88-vdW": 0.65, "RPBE": 0.6}]}]}